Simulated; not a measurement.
{"formula": "CaAs", "space_group": "P-62m", "property": "point defect", "of": {"defect": "S on As's site", "site": ["As", "4h", "1/3", "2/3", 0.2171]}, "method": {"name": "r²SCAN+rVV10 supercell at one k-point, searched from several starting structures in PBEsol, corrected for its size, and set against HSE06's band edges", "program": "VASP 6.6.1, with our DFT code for the band edges and the permittivity, and pydefect 0.10.1 for the correction", "known_error": "Twenty donors' levels were 0.15 eV from measured ones on average, but the seven deeper than 0.1 eV were 0.4 off and the worst 1.4; formation energies were 0.5 eV off for Schottky and Frenkel pairs, nearly all in halides, and a like calculation of neutral oxygen vacancies was 0.8 eV off; those tests had no host whose gap r²SCAN closes."}, "notes": ["Only the nearest neighbours are listed, so longer bonds may be left out."], "caution": "Some of these results are doubtful; see the notes after them.", "structure": {"cell": {"a": 7.831, "c": 5.884}, "sites": [["Ca", "3f", 0.3156, 0, 0], ["Ca", "3g", 0.6496, 0, 0.5], ["As", "2e", 0, 0, 0.2879], ["As", "4h", "1/3", "2/3", 0.2171]], "relaxed_in": "r²SCAN+rVV10", "starting_structure": "a measured one from the Crystallography Open Database"}, "values": {"host_band_gap_eV": 0.39, "stable_charges": null, "transition_levels": [{"charges": "0/-1", "above_valence_band_eV": null, "below_conduction_band_eV": null}], "formation_energy_with_fermi_level_at_valence_band_top_eV": {"0": null, "-1": 0.91}, "formation_energy_with_fermi_level_in_mid_gap_eV": null, "growth_for_these_energies": {"favours_the_defect": "most", "chemical_potentials_from_elements_at_0_K_eV": {"S": -2.45, "As": -0.07}, "in_equilibrium_with": ["solid CaS from the Materials Project"]}}, "ground_state": {"method": "r²SCAN+rVV10", "program": "our DFT code", "energy_above_hull_meV_per_atom": 0, "magnetic_order": "none"}, "notes_on_the_results": {"notes": ["Charges from +1 to −1 were calculated, in a supercell of 48 atoms whose images lie 9.8 Å apart. There, at one mean-value k-point, away from Γ, VASP relaxed eleven defect structures with PBEsol, and then, with r²SCAN+rVV10, the best at each charge that the defect held. A relaxation stops, often at its first step in the second functional, once it is predicted to gain under 4 meV more in the first or 8 meV in the second, and that gain is counted. One that runs out of steps may have up to 50 meV left. The size correction (after Kumagai and Oba) uses a static permittivity of 9.9 to 18.8 by axis. That permittivity may not be converged. Of two sites it is on the one that is lowest at a charge of +1, by 0.72 eV in PBEsol. Its other charges were started only there, and on another site its levels may differ.", "Aligned by the mean electrostatic potential, HSE06's valence-band top lies 0.15 eV below r²SCAN+rVV10's, and its conduction-band bottom 0.18 eV above r²SCAN+rVV10's, whose gap is 0.06 eV with the supercell's settings. Unless it is said below, a deep level stays put while those edges move, so its depth changes by that edge's shift.", "At a charge of −1, it has 6 Ca at 2.86 to 2.89 Å and 2 As at 3.08 Å, where As had 1 As at 2.56 Å and 6 Ca at 2.97 to 3.04 Å.", "By a count of its electrons it could be a donor, but no run at a positive charge gave a state that is counted. r²SCAN's valence band lies above HSE06's, and may cover a donor level. So any level near that band may be wrong, and a positive charge may be stable. The hole at a charge of 0 may then be deep, so that charge's energy and levels aren't settled. That charge may be the lowest in mid-gap, so the energy there isn't settled.", "These numbers aren't settled, and are only for information. The charges that came out stable are 0 and −1. With the Fermi level at the valence-band top, the formation energy came out at 0.87 eV at a charge of 0. Counted from the valence-band top, the runs put the level (0/−1) at 0.05 eV. In mid-gap the formation energy came out at 0.72 eV.", "The remaining notes are on the crystal's structure and ground state.", "Learned potentials relaxed some other structures of this formula and put them higher, and DFT didn't calculate them, so one may still be lower.", "In r²SCAN+rVV10, a gap as narrow as this crystal's is often half the real one, or less."]}, "run_times": {"this_property": ["Our DFT code, r²SCAN single point, 2 runs (12 atoms): 14 s (36 k-points) and 25 s (441 k-points) on 4 vCPUs (AMD EPYC).", "Our DFT code, r²SCAN single point with band energies (12 atoms, 96 k-points, bands at 65 k-points): 18 s on 16 vCPUs (AMD EPYC).", "Our DFT code, r²SCAN single point with band energies, 2 runs (12 atoms, 96 k-points): 14 s (bands at 6 k-points) and 22 s (bands at 12 k-points) on 4 vCPUs (AMD EPYC).", "Our DFT code, HSE06 single point with band energies (12 atoms, 80 k-points, bands at 2 k-points): 1.9 min on 16 vCPUs (Intel Xeon).", "Our DFT code, r²SCAN single point with band energies (12 atoms, 80 k-points, bands at 4 k-points): 22 s on 4 vCPUs (Intel Xeon).", "Our DFT code, r²SCAN DFPT Γ-point phonons, permittivity and Born charges with their ground state (12 atoms, 96 k-points, 1,400-point k-mesh for the density and further k-points of its own for the field's response): 6.0 min on 16 vCPUs (Intel Xeon).", "pydefect, finite-size charge corrections, 10 runs: 2 to 3 s each on 4 vCPUs (AMD EPYC), summing to 21 s.", "Its runs, timed or not, include those on the perfect crystal, and any on an element, but not those behind its hull of competing phases."]}}